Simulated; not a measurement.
{"formula": "Li2U2ZrS6", "space_group": "C2/m", "property": "band gap", "method": {"name": "HSE06, without phonons or spin–orbit coupling", "program": "dft", "known_error": "We have no test on such magnets, and in our tests on four magnetic dioxides of actinides HSE06 missed the measured gap by 0.3 eV on average."}, "notes": ["The least direct gap is taken within one spin.", "HSE06 with spin–orbit coupling isn't set up here for magnets.", "Spin–orbit coupling, which is left out, splits a partly filled f shell, and may change this gap markedly.", "Coordinates of k are in the reciprocal axes of the conventional cell.", "The remaining notes are on the crystal's structure and ground state.", "A partly filled 5f shell has several states in r²SCAN, and a calculation can end in one that is up to 0.1 eV per atom above the lowest, with another gap and another ranking of the magnetic orders.", "The ground state's moments on uranium are the spins alone, without the orbital moments that spin–orbit coupling brings. The real moments on uranium, and their order, may be quite different, or they may vanish.", "r²SCAN puts the filled 5f levels of uranium too high and the empty ones too low, which can close a gap, and then makes its magnetic order unreliable.", "r²SCAN can give a metal moments that are too large, or that the real one lacks, and can choose the wrong order."], "caution": "The crystal's structure or ground state is in some doubt; see the notes after the results.", "structure": {"cell": {"a": 6.812, "b": 11.727, "c": 6.504, "beta": 107.55}, "sites": [["Li", "4g", 0, 0.1466, 0], ["U", "4h", 0, 0.3357, 0.5], ["Zr", "2c", 0, 0, 0.5], ["S", "4i", 0.2356, 0, 0.2535], ["S", "8j", 0.2255, 0.16, 0.7412]], "relaxed_in": "r²SCAN", "starting_structure": "a calculated one from the Alexandria database"}, "values": {"band_gap_eV": 0.18, "gap_type": "indirect", "valence_top_at": "Γ", "conduction_bottom_at": "zone-boundary point k = (0, 1, 0)", "least_direct_gap_eV": 0.31, "least_direct_gap_at": "zone-boundary point k = (0.5, 0.5, −0.5)", "band_gap_with_spin_orbit_eV": null}, "ground_state": {"method": "r²SCAN", "program": "dft", "energy_above_hull_meV_per_atom": 66, "band_gap_eV": 0.0, "band_gap_with_spin_orbit_eV": 0.0, "magnetic_order": "ferromagnetic", "kind_of_order_is_decided_in_this_method": false}, "notes_on_the_results": {"notes": ["Both edges belong to the majority spin.", "The remaining notes are on the crystal's structure and ground state.", "The magnetic order is undecided, since an order that lay near or below parallel spins in rougher runs has no final run on this structure.", "A distortion to a lower symmetry shifts atoms by up to 0.01 Å, which is averaged out in the structure that is given.", "The ground state's bands, in r²SCAN, touch or overlap only slightly, and that functional can close a real gap."]}, "run_times": {"this_property": ["HSE06 single point with band energies, 3 runs (11 atoms, 4×4×4 k-mesh, spin-polarised): from 17 min to 69 min (both of those: bands at 6 k-points) on 16 vCPUs (Intel Xeon), summing to 2.2 h.", "PBEsol+U single point, 2 runs (11 atoms, 18 k-points, spin-polarised): 30 s to 3.0 min each on 4 vCPUs (Intel Xeon).", "PBEsol+U search for the lowest filling of the orbitals (11 atoms, 18 k-points, spin-polarised, light settings): 65 s on 4 vCPUs (Intel Xeon).", "Together these used 35 vCPU-hours."]}}